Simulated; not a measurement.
{"formula": "ScZrTiIn", "space_group": "P4/nmm", "property": "magnetic ordering temperature, exchange couplings and magnons", "method": {"name": "r²SCAN linear response, with a classical Monte Carlo", "program": "The DFT code and UppASD 6.0.2"}, "notes": ["The spins are turned slightly, with all the electrons free to relax, and the energy is mapped on E = −Σ J e·e over pairs of unit vectors, so a positive J favours parallel spins.", "The model leaves out anisotropy, which can hold a collinear order against a small gain.", "The Curie–Weiss temperature is much rougher than an ordering temperature, and can have the wrong sign where couplings compete.", "A coupling's neighbours are the number of such pairs that an atom of its first site has, on average.", "The remaining notes are on the crystal's structure and ground state.", "r²SCAN can give a metal moments that are too large, or that the real one lacks, and can choose the wrong order."], "caution": "Some of these results are doubtful; see the notes after them.", "structure": {"origin_choice": 2, "cell": {"a": 4.313, "c": 9.139}, "sites": [["Sc", "2a", 0.75, 0.25, 0], ["Zr", "2c", 0.25, 0.25, 0.2654], ["Ti", "2b", 0.75, 0.25, 0.5], ["In", "2c", 0.25, 0.25, 0.7371]], "relaxed_in": "r²SCAN", "starting_structure": "a calculated one from the Alexandria database"}, "values": {"neel_temperature_K": null, "mean_field_temperature_K": null, "curie_weiss_temperature_K": -182, "model_keeps_the_order": false, "magnon_bandwidth_meV": null, "mean_spins_with_what_they_induce_μB": {"Ti": 0.85}, "chief_couplings": [{"pair": "Ti–Ti", "distance_Å": 3.05, "neighbours": 2, "spins": "opposed", "J_meV": -9.6}, {"pair": "Ti–Ti", "distance_Å": 3.05, "neighbours": 2, "spins": "parallel", "J_meV": -6.1}, {"pair": "Ti–Ti", "distance_Å": 4.31, "neighbours": 2, "spins": "parallel", "J_meV": -3.8}, {"pair": "Ti–Ti", "distance_Å": 4.31, "neighbours": 2, "spins": "opposed", "J_meV": -1.0}, {"pair": "Ti–Ti", "distance_Å": 6.1, "neighbours": 4, "spins": "opposed", "J_meV": -0.8}, {"pair": "Ti–Ti", "distance_Å": 6.82, "neighbours": 8, "spins": "half opposed", "J_meV": {"from": -1.4, "to": 1.5}}, {"pair": "Ti–Ti", "distance_Å": 9.64, "neighbours": 16, "spins": "half opposed", "J_meV": {"from": -1.7, "to": 0.4}}, {"pair": "Ti–Ti", "distance_Å": 10.11, "neighbours": 4, "spins": "opposed", "J_meV": 1.5}, {"pair": "Ti–Ti", "distance_Å": 10.11, "neighbours": 4, "spins": "parallel", "J_meV": 0.6}, {"pair": "Ti–Ti", "distance_Å": 10.99, "neighbours": 8, "spins": "opposed", "J_meV": -1.2}, {"pair": "Ti–Ti", "distance_Å": 10.99, "neighbours": 4, "spins": "half opposed", "J_meV": 0.6}, {"pair": "Ti–Ti", "distance_Å": 10.99, "neighbours": 4, "spins": "half opposed", "J_meV": 0.1}]}, "ground_state": {"method": "r²SCAN", "program": "dft", "energy_above_hull_meV_per_atom": 97, "magnetic_order": "antiferromagnetic"}, "notes_on_the_results": {"notes": ["In this calculation it is a metal. The moment on Sc (0.28 μB) counts as induced, and not as a spin. Induced moments are by Hirshfeld's partitioning.", "All of one atom's couplings add up to: Ti +24.2 meV. In such a sum each counts as positive where it favours this order. The model fades them out between 12 and 24 Å, and each sum is of the faded ones, though the chief couplings are given whole. Pairs that the crystal's symmetry relates have different couplings in this order, which no Heisenberg model on a rigid lattice would give. One cause may be that the order strains the cell, so that the pairs' lengths differ from those listed by up to 0.04 Å. The couplings are therefore averaged, and then add up to: Ti +15.3 meV. In the model, parallel spins lie 31 meV per spin above this order, with the structure held.", "Cooled in UppASD, the model ends in another collinear order, 6.4 meV per spin below this order. That gain is 45.6% of the cooled state's energy. In that state the Ti–Ti pairs at 3.05 Å that are parallel in this order have a mean cosine of −1.00, and the Ti–Ti pairs at 4.31 Å that are opposed in this order have a mean cosine of +1.00. That is for the averaged couplings. With those that were calculated, a small turn lowers this order's energy markedly, so a canted state or another order may lie lower.", "In a classical Monte Carlo (UppASD) the cooled state orders at 69 K, against 108 K in mean field. Since that state isn't the collinear order that was calculated, neither of its temperatures is given as a value. Couplings from small turns may not hold so far from the calculated order, so they suggest only that turning some spins would lower it. Moments this small change their size as they turn, which the model leaves out, so the temperatures may be wrong by a factor of two or more.", "The response is on a k-mesh of 256 points, with a smearing of 0.1 eV.", "A metal's distant couplings converge slowly. In our test on 142 metals of up to 16 atoms, by the force theorem, a k-mesh 1.5 times as fine, with the couplings faded out by 36 Å, changed the mean-field temperature by a median 1%. It changed those stiffnesses and magnon speeds that we would give as values by a median 3%, and one in ten by over 14%, and it reversed the order's stability against small turns in 9 of the metals.", "The remaining notes are on the crystal's structure and ground state.", "In its magnetic order, a distortion strains the crystal by up to 0.7% and shifts atoms by up to 0.03 Å, which is averaged out in the structure that is given."]}, "run_times": {"this_property": ["r²SCAN single point (16 atoms, 48 k-points, spin-polarised, light settings): 42 s on 4 vCPUs (Intel Xeon).", "r²SCAN single point with exchange couplings (16 atoms, 256 k-points, spin-polarised): 20 min on 60 vCPUs (Intel Xeon).", "UppASD, classical Heisenberg Monte Carlo temperature scan with the model's ground state (4 spins and 1,408 couplings per cell, supercells of some thousands of spins): 8.7 min on 2 vCPUs (AMD EPYC).", "Together these used 20 vCPU-hours."]}}